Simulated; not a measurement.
{"formula": "C6H18Cl4P2W", "space_group": "P2_1/c", "property": "electric field gradients and quadrupole couplings", "method": {"name": "r²SCAN+rVV10", "program": "dft", "known_error": "In our tests on 74 crystals, none a known magnet or with a U, 83 quadrupole couplings lay typically 10% from the measured ones, but small ones can be far off, and in four salts with nearly degenerate d orbitals Fe's Mössbauer splittings were mostly 1.6 to 3 times too large."}, "notes": ["The gradients are for atoms at rest. Vzz is the tensor's principal value of largest size. A coupling is the size of eQVzz/h, for the isotope's tabulated quadrupole moment Q (Stone, IAEA, INDC(NDS)-0833, 2021). A site's number counts its element's sites in the structure's order.", "Spin–orbit coupling is left out, which can move the gradients at and beside W. In our tests it moved some heavy elements' by next to nothing, and Bi's in Bi₂Se₃ by over half.", "We haven't compared a gradient at W with measurement, so the known error doesn't cover it.", "The gradients are those of the magnetic state, whose order, uneven filling of the orbitals or slight distortion can give a site a gradient or an asymmetry that the structure's symmetry forbids. Where it makes a site's atoms differ, the largest is given. An NQR line leaves out the hyperfine field of that order, which would split it.", "Our tests had no ²H. Where water or a CH₃, NH₃ or NH₄ group turns, a measured coupling is an average, and can be far smaller.", "The remaining notes are on the crystal's structure and ground state.", "Without a U, the gap in r²SCAN+rVV10 of a compound with moments on an open d shell can be several times too narrow.", "The magnetic orders were compared without spin–orbit coupling, which is strong on W, and can change which is lowest.", "r²SCAN+rVV10 can choose the wrong magnetic order, or give one to a crystal that really has none."], "caution": "The crystal's structure or ground state is in some doubt; see the notes after the results.", "structure": {"cell": {"a": 6.482, "b": 8.49, "c": 13.155, "beta": 99.74}, "sites": [["W", "2a", 0, 0, 0], ["C", "4e", 0.0041, 0.1269, 0.6356], ["C", "4e", 0.3228, 0.1634, 0.2337], ["C", "4e", 0.374, 0.1705, 0.548], ["P", "4e", 0.1844, 0.2218, 0.1079], ["H", "4e", 0.0885, 0.5875, 0.9369], ["H", "4e", 0.1004, 0.6762, 0.8157], ["H", "4e", 0.0902, 0.028, 0.6753], ["H", "4e", 0.2093, 0.1139, 0.2774], ["H", "4e", 0.2983, 0.1305, 0.472], ["H", "4e", 0.4, 0.2641, 0.2755], ["H", "4e", 0.4323, 0.0688, 0.5952], ["H", "4e", 0.4381, 0.0736, 0.2243], ["H", "4e", 0.5035, 0.2476, 0.5379], ["Cl", "4e", 0.1853, 0.6947, 0.6068], ["Cl", "4e", 0.2566, 0.5034, 0.3936]], "relaxed_in": "r²SCAN+rVV10", "starting_structure": "a measured one from the Crystallography Open Database"}, "values": {"sites": {"W": {"Vzz_1e21_V_per_m2": -44.0, "asymmetry": 0.09}, "C1": {"Vzz_1e21_V_per_m2": 0.84, "asymmetry": 0.17}, "C2": {"Vzz_1e21_V_per_m2": 0.82, "asymmetry": 0.36}, "C3": {"Vzz_1e21_V_per_m2": 0.85, "asymmetry": 0.59}, "P": {"Vzz_1e21_V_per_m2": -7.69, "asymmetry": 0.02}, "H1": {"Vzz_1e21_V_per_m2": 2.83, "asymmetry": 0.01, "isotope": "2H", "quadrupole_coupling_size_MHz": 0.195, "highest_NQR_line_MHz": 0.147}, "H2": {"Vzz_1e21_V_per_m2": 2.78, "asymmetry": 0.02, "isotope": "2H", "quadrupole_coupling_size_MHz": 0.192, "highest_NQR_line_MHz": 0.145}, "H3": {"Vzz_1e21_V_per_m2": 2.78, "asymmetry": 0.02, "isotope": "2H", "quadrupole_coupling_size_MHz": 0.192, "highest_NQR_line_MHz": 0.145}, "H4": {"Vzz_1e21_V_per_m2": 2.83, "asymmetry": 0.02, "isotope": "2H", "quadrupole_coupling_size_MHz": 0.195, "highest_NQR_line_MHz": 0.147}, "H5": {"Vzz_1e21_V_per_m2": 2.85, "asymmetry": 0.01, "isotope": "2H", "quadrupole_coupling_size_MHz": 0.197, "highest_NQR_line_MHz": 0.148}, "H6": {"Vzz_1e21_V_per_m2": 2.79, "asymmetry": 0.01, "isotope": "2H", "quadrupole_coupling_size_MHz": 0.193, "highest_NQR_line_MHz": 0.145}, "H7": {"Vzz_1e21_V_per_m2": 2.81, "asymmetry": 0.01, "isotope": "2H", "quadrupole_coupling_size_MHz": 0.194, "highest_NQR_line_MHz": 0.146}, "H8": {"Vzz_1e21_V_per_m2": 2.83, "asymmetry": 0.02, "isotope": "2H", "quadrupole_coupling_size_MHz": 0.196, "highest_NQR_line_MHz": 0.148}, "H9": {"Vzz_1e21_V_per_m2": 2.76, "asymmetry": 0.01, "isotope": "2H", "quadrupole_coupling_size_MHz": 0.191, "highest_NQR_line_MHz": 0.144}, "Cl1": {"Vzz_1e21_V_per_m2": 10.5, "asymmetry": 0.22, "Vzz_axis": "towards a neighbouring W", "isotope": "35Cl", "quadrupole_coupling_size_MHz": 20.7, "highest_NQR_line_MHz": 10.5}, "Cl2": {"Vzz_1e21_V_per_m2": 10.3, "asymmetry": 0.27, "Vzz_axis": "towards a neighbouring W", "isotope": "35Cl", "quadrupole_coupling_size_MHz": 20.3, "highest_NQR_line_MHz": 10.3}}}, "ground_state": {"method": "r²SCAN+rVV10", "program": "dft", "energy_above_hull_meV_per_atom": 5, "magnetic_order": "antiferromagnetic", "kind_of_order_is_decided_in_this_method": false}, "notes_on_the_results": {"notes": ["By Löwdin's projections, Cl1's p orbital along the axis of Vzz holds 1.69 electrons, and the two across it 1.87 each on average; Cl2's p orbital along the axis of Vzz holds 1.69 electrons, and the two across it 1.87 each on average. These counts move charge from anions to cations, so they compare only between sites with like neighbours, and to about 0.03 electron. In our tests an imbalance of under 0.2 electron followed the gradient poorly.", "The remaining notes are on the crystal's structure and ground state.", "The magnetic order is undecided, since the lowest states are too close to rank with confidence."]}, "run_times": {"this_property": ["r²SCAN+rVV10 single point with electric field gradients (62 atoms, 60 k-points, spin-polarised): 1.8 min on 16 vCPUs (Intel Xeon).", "r²SCAN+rVV10 single point (62 atoms, 60 k-points, spin-polarised): 2.9 min on 16 vCPUs (Intel Xeon).", "Together these used 75 vCPU-minutes."]}}